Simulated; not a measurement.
{"formula": "Ca4SnS5", "space_group": "I4/mmm", "property": "Raman spectrum", "method": {"name": "harmonic modes at Γ, from force constants, Born charges and Raman tensors by perturbation theory in r²SCAN, with Placzek's formula for a powder's areas at 532 nm and 300 K, off resonance", "program": "The DFT code, with our own scripts for the modes, their symmetries and their areas", "known_error": "In our tests on 40 insulators, half of 110 measured Raman lines were met within 1.4%, and nine in ten within 7%; none of those crystals had an imaginary mode at Γ."}, "notes": ["Strongest means of largest area. Widths aren't calculated, and a narrow line may stand taller.", "Only a few kinds of bond are examined in naming a mode's motion, so it may also stretch others.", "Wavevectors q are in the reciprocal axes of the conventional cell.", "The values leave out spin–orbit coupling."], "caution": "Some of these results are doubtful; see the notes after them.", "values": {"lines_allowed_by_symmetry": 8, "strongest_line_cm-1": null, "strongest_line_percent_of_area": null, "strongest_line_efficiency_1e-9_per_cm_per_sr": null, "total_efficiency_1e-9_per_cm_per_sr": null, "lines": [{"frequency_cm-1": 70, "symmetry": "Eg", "area_percent_of_strongest": null, "kinetic_energy_and_motion": "Ca 57%, S 43%"}, {"frequency_cm-1": 117, "symmetry": "Eg", "area_percent_of_strongest": null, "kinetic_energy_and_motion": "Ca 63%, S 37%"}, {"frequency_cm-1": 152, "symmetry": "A1g", "area_percent_of_strongest": null, "kinetic_energy_and_motion": "Ca 63%, S 37%"}, {"frequency_cm-1": 200, "symmetry": "A1g", "area_percent_of_strongest": null, "kinetic_energy_and_motion": "Ca 91%"}, {"frequency_cm-1": 223, "symmetry": "Eg", "area_percent_of_strongest": null, "kinetic_energy_and_motion": "S 57%, Ca 43%; stretches Ca–S"}, {"frequency_cm-1": 229, "symmetry": "Eg", "area_percent_of_strongest": null, "kinetic_energy_and_motion": "S 63%, Ca 37%; stretches Ca–S"}, {"frequency_cm-1": 249, "symmetry": "A1g", "area_percent_of_strongest": null, "kinetic_energy_and_motion": "S 91%; stretches Ca–S"}, {"frequency_cm-1": 296, "symmetry": "A1g", "area_percent_of_strongest": null, "kinetic_energy_and_motion": "S 62%, Ca 38%; stretches Ca–S"}], "optical_modes_by_where_symmetry_allows_them": {"Raman": "4A1g + 4Eg", "infrared": "5A2u + 5Eu"}, "mean_electronic_permittivity": 8.47}, "structure": {"cell": {"a": 4.046, "c": 28.675}, "sites": [["Ca", "4e", 0, 0, 0.2008], ["Ca", "4e", 0, 0, 0.3995], ["Sn", "2a", 0, 0, 0], ["S", "2b", 0, 0, 0.5], ["S", "4e", 0, 0, 0.1016], ["S", "4e", 0, 0, 0.2998]], "relaxed_in": "r²SCAN", "starting_structure": "a calculated one, made by putting other elements into a structure from the Materials Project or the Crystallography Open Database and relaxing it with the learned potential PET-OMat"}, "ground_state": {"method": "r²SCAN", "program": "dft", "energy_above_hull_meV_per_atom": 28, "magnetic_order": "none"}, "notes_on_the_results": {"notes": ["In r²SCAN the least direct gap is only 0.57 eV, under our limit of 0.7 eV, below which a response of third order depends strongly on the gap, and may not be converged. So the lines' areas are unsettled, and nothing that rests on them counts as a value.", "By the unsettled areas, the line of largest area, at 152 cm⁻¹ and of symmetry A1g, has an efficiency of 1049 × 10⁻⁹ per cm and steradian, and 72% of the area of all the lines. Together, they have 1465 × 10⁻⁹ per cm and steradian.", "In the vibration at 152 cm⁻¹, with the largest move of an atom taken as 0.1 Å, the first-order changes of length include −0.10 to +0.10 Å for Ca–S (2.84 to 2.88 Å long, and changing most at 2.84).", "For the three strongest lines by the unsettled areas, the sites with at least 15% of the kinetic energy are: Ca2 (50%) and S2 (27%) in the A1g line at 152 cm⁻¹; S3 (64%) and S2 (27%) in the A1g line at 249 cm⁻¹; Ca1 (66%) and Ca2 (24%) in the A1g line at 200 cm⁻¹. An element's sites are numbered in the structure's order.", "With a least direct gap of only 0.57 eV in r²SCAN, the Raman strengths are rough, and in our test a gap of 1.2 eV gave ZnO the wrong strongest line. They grow fast as a gap narrows, so any error in the gap shows in them, and a laser of 2.33 eV that is near the real gap, or above it, gives other strengths, by resonance.", "An imaginary frequency means that in r²SCAN the crystal would distort along that vibration. Moving the atoms along the vibration at 41i cm⁻¹ would lower the space group to Imm2 or Fmm2, or further, depending on how its components are combined.", "An imaginary mode, Eu at 41i cm⁻¹, isn't Raman-active, and so isn't among the lines.", "Its harmonic spectrum, by frozen waves, has a mode of 112i cm⁻¹ at q = (1/2, 1/2, 1/2), so the crystal may distort at 0 K, and all of this is for the undistorted structure.", "The remaining notes are on the crystal's structure and ground state.", "At its size, the gap in r²SCAN is typically 20 to 40% too narrow, by our tests, and can be under half the real one."]}, "run_times": {"this_property": ["r²SCAN DFPT Γ-point phonons, permittivity and Born charges with their ground state (10 atoms, 243 k-points, 576-point k-mesh for the density and further k-points of its own for the field's response): 71 s on 16 vCPUs (AMD EPYC).", "r²SCAN DFPT Raman tensors and χ⁽²⁾ with their ground state (10 atoms, 49 k-points, 392-point k-mesh for the density and further k-points of its own for the field's response): 18 min on 16 vCPUs (Intel Xeon).", "Together these used 5.1 vCPU-hours."]}}